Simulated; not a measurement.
{"series": "recombinative desorption, as the site changes (reaction: Cl* + H* → HCl(g); crystal: AlAs; face: (110); cover of the other sites: none)", "what_changes": "the site", "about": "These values are gathered from the members' own records, and the series may have further members that aren't given here. A pair of members is compared in the methods that have both. The methods disagree on it if two put it in opposite orders, each by more than any stated margin, and it's otherwise too close to tell if one is within that margin. Signs are counted likewise. A percentage is null where the mean size is within the margin. Agreement between methods doesn't show that they're right.", "quantities": [{"quantity": "the largest rise on the whole way from the reactants to the products, any desorption included, in eV", "methods_and_checks": ["Plane-wave PAW DFT on slabs in VASP 6.6.1, with no zero-point terms. A learned potential proposed the structures, r²SCAN+rVV10 converged them, and any other method is a single point on those. This sort of step missed our check against measurements. Against 6 measured barriers to the desorption of H₂ from Si, Ge and diamond, and of HCl and HBr from Ge, with zero-point terms added and the lowest of our mechanisms for each, r²SCAN+rVV10 was off by 0.33 eV on average (15% of their mean size), and too high in 4. On the same structures the error was 0.34 eV (15%) in HSE06-D3(BJ), 0.43 eV (19%) in rev-vdW-DF2, 0.49 eV (21%) in RPBE. Of 8 differences over 0.3 eV between those cases, r²SCAN+rVV10 had the right sign in 8, and was off by 0.63 eV (39%) on average. Most of the references rest on desorption peaks with an assumed prefactor, and are uncertain by about 15%. The largest misses, on diamond, are each for one mechanism. These checks, and any counts of repeated searches, are from calculations in our DFT code, another code. On our DFT code's structures for 81 cases, VASP's barriers and energies differed from that code's by a mean 0.016 eV in r²SCAN+rVV10 (1.4% of their mean size), by 0.009 eV or less in HSE06-D3(BJ) and RPBE (under 1%), and by 0.031 eV in rev-vdW-DF2 (3%). In the 38 quickest of 64 cases that were repeated whole, r²SCAN+rVV10's values differed by a median 0.013 eV (1%). But three of those searches ended with another path or site, and had values up to fourfold, or 1.5 eV, apart. RPBE has no dispersion term, so can put a state that dispersion binds, as it does a large adsorbed molecule, far too high. The methods' agreement is therefore also counted without it."], "members": [{"member": "at two bonded surface atoms (Al–Cl and As–H)", "r²SCAN+rVV10": 1.82, "HSE06-D3(BJ)": 1.83, "rev-vdW-DF2": 1.66, "RPBE": 1.44}, {"member": "at two top atoms that face each other across a trough (Al–Cl and As–H)", "note": "No saddle was found.", "r²SCAN+rVV10": 1.53, "HSE06-D3(BJ)": 1.53, "rev-vdW-DF2": 1.41, "RPBE": 0.96}], "agreement": {"margin": 0.03, "all methods but RPBE": {"on_each_member's_sign": {"agree": 2, "disagree": 0}, "on_each_pair's_order": {"agree": 1, "disagree": 0}}, "all methods": {"on_each_member's_sign": {"agree": 2, "disagree": 0}, "on_each_pair's_order": {"agree": 1, "disagree": 0}}, "HSE06-D3(BJ) against r²SCAN+rVV10": {"on_each_member's_sign": {"agree": 2, "disagree": 0}, "on_each_pair's_order": {"agree": 1, "disagree": 0}, "mean_difference": 0.005, "mean_absolute_difference_as_percent_of_the_mean_size": 0.3, "mean_absolute_difference_in_changes_between_members_as_percent_of_their_mean_size": 3.4}, "rev-vdW-DF2 against r²SCAN+rVV10": {"on_each_member's_sign": {"agree": 2, "disagree": 0}, "on_each_pair's_order": {"agree": 1, "disagree": 0}, "mean_difference": -0.14, "mean_absolute_difference_as_percent_of_the_mean_size": 8.4, "mean_absolute_difference_in_changes_between_members_as_percent_of_their_mean_size": 13.8}, "RPBE against r²SCAN+rVV10": {"on_each_member's_sign": {"agree": 2, "disagree": 0}, "on_each_pair's_order": {"agree": 1, "disagree": 0}, "mean_difference": -0.475, "mean_absolute_difference_as_percent_of_the_mean_size": 28.4, "mean_absolute_difference_in_changes_between_members_as_percent_of_their_mean_size": 65.5}}}, {"quantity": "the reaction energy, in eV", "methods_and_checks": ["Plane-wave PAW DFT on slabs in VASP 6.6.1, with no zero-point terms. A learned potential proposed the structures, r²SCAN+rVV10 converged them, and any other method is a single point on those. This sort of step missed our check against measurements. Against 6 measured barriers to the desorption of H₂ from Si, Ge and diamond, and of HCl and HBr from Ge, with zero-point terms added and the lowest of our mechanisms for each, r²SCAN+rVV10 was off by 0.33 eV on average (15% of their mean size), and too high in 4. On the same structures the error was 0.34 eV (15%) in HSE06-D3(BJ), 0.43 eV (19%) in rev-vdW-DF2, 0.49 eV (21%) in RPBE. Of 8 differences over 0.3 eV between those cases, r²SCAN+rVV10 had the right sign in 8, and was off by 0.63 eV (39%) on average. Most of the references rest on desorption peaks with an assumed prefactor, and are uncertain by about 15%. The largest misses, on diamond, are each for one mechanism. These checks, and any counts of repeated searches, are from calculations in our DFT code, another code. On our DFT code's structures for 81 cases, VASP's barriers and energies differed from that code's by a mean 0.016 eV in r²SCAN+rVV10 (1.4% of their mean size), by 0.009 eV or less in HSE06-D3(BJ) and RPBE (under 1%), and by 0.031 eV in rev-vdW-DF2 (3%). In the 38 quickest of 64 cases that were repeated whole, r²SCAN+rVV10's values differed by a median 0.013 eV (1%). But three of those searches ended with another path or site, and had values up to fourfold, or 1.5 eV, apart. RPBE has no dispersion term, so can put a state that dispersion binds, as it does a large adsorbed molecule, far too high. The methods' agreement is therefore also counted without it."], "members": [{"member": "at two bonded surface atoms (Al–Cl and As–H)", "r²SCAN+rVV10": 1.82, "HSE06-D3(BJ)": 1.83, "rev-vdW-DF2": 1.66, "RPBE": 1.25}, {"member": "at two top atoms that face each other across a trough (Al–Cl and As–H)", "r²SCAN+rVV10": 1.53, "HSE06-D3(BJ)": 1.53, "rev-vdW-DF2": 1.41, "RPBE": 0.96}], "agreement": {"margin": 0.03, "all methods but RPBE": {"on_each_member's_sign": {"agree": 2, "disagree": 0}, "on_each_pair's_order": {"agree": 1, "disagree": 0}}, "all methods": {"on_each_member's_sign": {"agree": 2, "disagree": 0}, "on_each_pair's_order": {"agree": 1, "disagree": 0}}, "HSE06-D3(BJ) against r²SCAN+rVV10": {"on_each_member's_sign": {"agree": 2, "disagree": 0}, "on_each_pair's_order": {"agree": 1, "disagree": 0}, "mean_difference": 0.005, "mean_absolute_difference_as_percent_of_the_mean_size": 0.3, "mean_absolute_difference_in_changes_between_members_as_percent_of_their_mean_size": 3.4}, "rev-vdW-DF2 against r²SCAN+rVV10": {"on_each_member's_sign": {"agree": 2, "disagree": 0}, "on_each_pair's_order": {"agree": 1, "disagree": 0}, "mean_difference": -0.14, "mean_absolute_difference_as_percent_of_the_mean_size": 8.4, "mean_absolute_difference_in_changes_between_members_as_percent_of_their_mean_size": 13.8}, "RPBE against r²SCAN+rVV10": {"on_each_member's_sign": {"agree": 2, "disagree": 0}, "on_each_pair's_order": {"agree": 1, "disagree": 0}, "mean_difference": -0.57, "mean_absolute_difference_as_percent_of_the_mean_size": 34.0, "mean_absolute_difference_in_changes_between_members_as_percent_of_their_mean_size": 0.0}}}]}